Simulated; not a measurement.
{"formula": "NaVO(PO4)", "space_group": "P2_1/c", "property": "band gap", "method": {"name": "HSE06, without phonons or spin–orbit coupling", "program": "dft", "known_error": "In our tests on seven magnetic oxides of Ti or V, HSE06's gap was 0.9 to 2.2 eV wider than the measured one."}, "notes": ["Excitations within a partly filled d shell can absorb light far below this gap.", "Coordinates of k are in the reciprocal axes of the conventional cell.", "The remaining notes are on the crystal's structure and ground state.", "r²SCAN+U can choose the wrong magnetic order, or give one to a crystal that really has none.", "A U can give moments to a compound with one d electron that really has none, as it does the metal SrVO₃, and VO₂, whose ions really pair."], "values": {"band_gap_eV": 2.98, "gap_type": "direct", "valence_top_at": "zone-boundary point k = (0.5, 0, 0)", "conduction_bottom_at": "zone-boundary point k = (0.5, 0, 0)", "least_direct_gap_eV": 2.98, "sizes_of_the_largest_moments_within_atomic_spheres_μB": {"V": 0.73}}, "structure": {"cell": {"a": 6.525, "b": 8.452, "c": 7.029, "beta": 114.88}, "sites": [["Na", "4e", 0.2447, 0.0842, 0.221], ["V", "4e", 0.2542, 0.7608, 0.477], ["P", "4e", 0.2497, 0.0672, 0.7485], ["O", "4e", 0.0623, 0.1724, 0.5914], ["O", "4e", 0.1549, 0.5376, 0.3736], ["O", "4e", 0.2482, 0.6825, 0.7495], ["O", "4e", 0.3564, 0.5361, 0.1325], ["O", "4e", 0.4278, 0.1818, 0.8987]], "relaxed_in": "r²SCAN+U (U = 1 eV on V)", "starting_structure": "a measured one from the Crystallography Open Database"}, "ground_state": {"method": "r²SCAN+U", "program": "dft", "energy_above_hull_meV_per_atom": 0, "band_gap_eV": 1.44, "magnetic_order": "antiferromagnetic"}, "notes_on_the_results": {"notes": ["The conduction bands are as low at the zone-boundary point k = (0.5, 0.5, 0), to within 0.01 eV."]}, "run_times": {"this_property": ["HSE06 single point with band energies (32 atoms, 24 k-points, bands at 5 k-points, spin-polarised): 2.6 min on 16 vCPUs (AMD EPYC)."]}}